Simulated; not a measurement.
{"formula": "AgBr", "space_group": "Fm-3m", "property": "the elastic constants, and the bulk, shear and Young's moduli, in a hybrid", "method": {"name": "small strains in a hybrid, starting from the crystal as relaxed in HSEsol", "program": "dft", "run_in": "HSEsol", "as_run": ["The DFT code strained the relaxed crystal in HSEsol. Its stresses are corrected for a coarse k-mesh by runs of r²SCAN."], "in_general": "The crystal is strained slightly along each independent direction, in the hybrid that relaxed it and its own magnetic order. Each cell's atoms are relaxed on a coarse k-mesh, and r²SCAN's change of stress on a fine one corrects for that, except in a magnetic or correlated insulator, or where a strain nearly closes r²SCAN's gap. The moduli are Hill's means at 0 K. The DFT code relaxes the crystal and each strained cell's atoms, and gives the stresses. Our own scripts combine them and fit the constants."}, "notes": ["The DFT code strained the relaxed crystal in HSEsol. Its stresses are corrected for a coarse k-mesh by runs of r²SCAN."], "values": {"bulk_modulus_in_GPa": 49, "shear_modulus_in_GPa": 11, "Young's_modulus_in_GPa": 31}, "structure": {"cell": {"a": 5.711}, "sites": [["Ag", "4a", 0, 0, 0], ["Br", "4b", 0.5, 0.5, 0.5]], "relaxed_in": "HSEsol", "starting_structure": "a measured one from the Crystallography Open Database"}, "notes_on_the_results": {"notes": ["Elastic constants in GPa (atoms relaxed under strains of about 1%): C₁₁ = 71.8, C₁₂ = 37.1, C₄₄ = 8.3.", "A polycrystal, by Hill's mean: bulk modulus 48.6 GPa, shear modulus 11.2 GPa, Young's modulus 31.2 GPa, Poisson's ratio 0.39.", "Held at the hybrid's lattice and not its own, and with its atoms relaxed, r²SCAN gives a bulk modulus of 55.4 GPa and a shear modulus of 11.1 GPa."]}, "run_times": {"this_calculation": ["r²SCAN relaxation in a fixed cell for the elastic constants, 3 runs (2 atoms, 7×7×7 k-mesh, 1 step): 2 to 4 s each on 4 vCPUs (Intel Xeon), summing to 9 s.", "HSEsol relaxation in a fixed cell for the elastic constants, 2 runs (2 atoms, 5×5×5 k-mesh, 1 step): 8 to 9 s each on 16 vCPUs (AMD EPYC).", "r²SCAN single point for the elastic constants, 4 runs (2 atoms): from 2 s to 5 s (both of those: 5×5×5 k-mesh) on 4 vCPUs (Intel Xeon), summing to 13 s.", "Together these used 6.0 vCPU-minutes."]}}